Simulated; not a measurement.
{"formula": "Mg2TaN3", "space_group": "C2/c", "property": "spin–orbit splittings at the band edges", "method": {"name": "r²SCAN with spin–orbit coupling", "program": "dft", "known_error": "In our tests on 11 semiconductors with no atom heavier than tellurium, r²SCAN's split-off energies were typically 5% under the measured ones (in Carrier and Wei, arXiv:cond-mat/0403409), while its gaps are usually too narrow, and its spin splittings have had only one test against measurement (Sakano et al., arXiv:1205.3005)."}, "notes": ["The bands, and so the gap, were made self-consistent with spin–orbit coupling, with no atom moved.", "The crystal has an inversion, which with time reversal keeps every level twofold, so no band's spins are split.", "Coordinates of k are in the reciprocal axes of the conventional cell.", "The remaining notes are on the crystal's structure and ground state.", "The gap in r²SCAN is typically 20 to 30% too narrow, by our tests."], "values": {"r²SCAN_gap_without_the_coupling_eV": 2.0, "r²SCAN_gap_with_the_coupling_eV": 2.0, "valence_top_at": "Γ", "conduction_bottom_at": "near k = (0.58, 0, −0.29)", "valence_spin_splitting_meV": 0, "valence_spin_splitting_coefficient_α_eV_Å": 0, "conduction_spin_splitting_meV": 0, "conduction_spin_splitting_coefficient_α_eV_Å": 0}, "structure": {"cell": {"a": 9.463, "b": 6.16, "c": 5.681, "beta": 117.45}, "sites": [["Mg", "8f", 0.1642, 0.08, 0.0759], ["Ta", "4e", 0, 0.4109, 0.25], ["N", "4e", 0, 0.0994, 0.25], ["N", "8f", 0.156, 0.431, 0.0748]], "relaxed_in": "r²SCAN", "starting_structure": "a guess, made by putting other elements into another crystal's structure, and relaxing or resizing it with learned potentials"}, "ground_state": {"method": "r²SCAN", "program": "dft", "energy_above_hull_meV_per_atom": 0, "magnetic_order": "none"}, "notes_on_the_results": {"notes": ["Without the coupling, neither edge is a threefold level that lies clear of the other bands, so no split-off energy is given."]}, "run_times": {"this_property": ["r²SCAN+SOC single point with band energies (12 atoms, 60 k-points, with a search for the band edges over many further k-points): 9 s on 16 vCPUs (AMD EPYC)."]}}